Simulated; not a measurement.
{"formula": "Y3RhIr2Ga2Sn", "space_group": "Amm2", "property": "Mössbauer parameters", "of": {"nucleus": "193Ir"}, "method": {"name": "r²SCAN", "program": "dft", "known_error": "These runs use's own PAW data, which differ from the ground state's."}, "notes": ["Spin–orbit coupling is left out, which can move the gradients at and beside Ir and Sn. In our tests it moved some heavy elements' by next to nothing, and Bi's in Bi₂Se₃ by over half."], "values": {"sites": {"Ir": {"isomer_shift_mm_per_s": 1.52, "quadrupole_splitting_mm_per_s": 5.04, "Vzz_1e21_V_per_m2": 32.5, "asymmetry": 0.19, "Vzz_axis": "along a"}}}, "structure": {"cell": {"a": 3.887, "b": 12.524, "c": 7.273}, "sites": [["Y", "2a", 0, 0, 0], ["Y", "4d", 0, 0.2089, 0.3938], ["Rh", "2a", 0, 0, 0.6106], ["Ir", "4e", 0.5, 0.1678, 0.0974], ["Ga", "4e", 0.5, 0.127, 0.7251], ["Sn", "2b", 0.5, 0, 0.3526]], "relaxed_in": "r²SCAN", "starting_structure": "a calculated one from the Open Quantum Materials Database"}, "ground_state": {"method": "r²SCAN", "program": "dft", "energy_above_hull_meV_per_atom": 41, "magnetic_order": "none"}, "notes_on_the_results": {"notes": ["The parameters are for atoms at rest. Velocities are for the γ ray of 73 keV. The splitting has the sign of eQVzz, for the ground level's tabulated quadrupole moment Q of +751 mb (Stone, IAEA, INDC(NDS)-0833, 2021).", "By Löwdin's projections in the DFT code, Ir's d orbitals hold 8.21 electrons, and dxy + dx²−y² − (dxz + dyz)/2 − dz² is −0.05, with z along the axis of Vzz. These counts move charge from anions to cations, so they compare only between sites with like neighbours, and to about 0.03 electron. A positive imbalance makes Vzz more positive, but uneven p orbitals, which aren't counted, often outweigh it.", "The isomer shift is against Ir metal, from the density at the nucleus by a straight line that is fitted to the measured shifts of 7 sites. So few sites make the known error itself unsure, and five of them are complex ions, which we calculated in salts of our own choice."]}, "run_times": {"this_property": ["r²SCAN single point with electric field gradients (9 atoms, 2,304 k-points): 4.3 min on 4 vCPUs (Intel Xeon).", "r²SCAN single point with electric field gradients on a coarser k-mesh as a check (9 atoms, 1,092 k-points): 2.2 min on 4 vCPUs (Intel Xeon).", "r²SCAN single point (9 atoms, 528 k-points): 59 s on 4 vCPUs (AMD EPYC).", "Together these used 30 vCPU-minutes."]}}